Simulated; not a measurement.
{"formula": "Ba3SnTeS4", "space_group": "Cmcm", "property": "point defect", "of": {"defect": "Cr on Sn's site"}, "method": {"name": "r²SCAN+rVV10 supercell at one k-point, searched from several starting structures in PBEsol, corrected for its size, and set against HSE06's band edges", "program": "VASP 6.6.1, with our DFT code for the band edges and the permittivity, and pydefect 0.10.1 for the correction", "known_error": "Twenty-nine levels of Ti to Cu, nearly all in tetrahedral semiconductors, were 0.2 eV from measured ones on average, but both in gaps of over 3.5 eV were 0.8 too high; formation energies were 0.5 eV off for Schottky and Frenkel pairs, nearly all in halides, and a like calculation of neutral oxygen vacancies was 0.8 eV off."}, "notes": ["Charges from +2 to −4 were calculated, in a supercell of 54 atoms whose images lie 9.8 Å apart. There, at one mean-value k-point, away from Γ, VASP relaxed 39 defect structures with PBEsol, and then, with r²SCAN+rVV10, the best at each charge that the defect held. A relaxation stops, often at its first step in the second functional, once it is predicted to gain under 4 meV more in the first or 8 meV in the second, and that gain is counted. One that runs out of steps may have up to 50 meV left. The size correction (after Kumagai and Oba) uses a static permittivity of 13 to 27 by axis.", "Only the nearest neighbours are listed, so longer bonds may be left out.", "The remaining notes are on the crystal's structure and ground state.", "The gap in r²SCAN+rVV10 is typically 20 to 30% too narrow, by our tests.", "With spin–orbit coupling a gap in r²SCAN+rVV10 is usually too narrow, so it needn't be nearer the real one than the gap without."], "caution": "Some of these results are doubtful; see the notes after them.", "structure": {"cell": {"a": 6.968, "b": 16.442, "c": 9.795}, "sites": [["Ba", "4c", 0, 0.0498, 0.25], ["Ba", "8f", 0, 0.3456, 0.0164], ["Sn", "4c", 0, 0.8162, 0.25], ["Te", "4c", 0, 0.504, 0.25], ["S", "8f", 0, 0.1068, 0.5475], ["S", "8g", 0.2264, 0.2313, 0.25]], "relaxed_in": "r²SCAN+rVV10", "starting_structure": "a calculated one from the Open Quantum Materials Database"}, "values": {"stable_charges": null, "transition_levels": null, "formation_energy_with_fermi_level_at_valence_band_top_eV": null, "formation_energy_with_fermi_level_in_mid_gap_eV": null}, "ground_state": {"method": "r²SCAN+rVV10", "program": "our DFT code", "energy_above_hull_meV_per_atom": 10, "magnetic_order": "none"}, "notes_on_the_results": {"notes": ["The band edges are HSE06's, by our DFT code, 2.8 eV apart. Aligned by the mean electrostatic potential, HSE06's valence-band top lies 0.31 eV below r²SCAN+rVV10's, and its conduction-band bottom 0.21 eV above r²SCAN+rVV10's, whose gap is 2.23 eV with the supercell's settings. These values leave out spin–orbit coupling, which narrows the ground state's gap by 0.13 eV. Unless it is said below, a deep level stays put while those edges move, so its depth changes by that edge's shift.", "The defect's levels aren't settled, since at a charge of −4 the whole cell rearranged. Started from the same rearrangement, the perfect supercell gains nothing that matters in PBEsol, so the rearrangement is the defect's own, and reaches too far for this cell.", "The study goes on without counting those runs of the defect, so none of the numbers below is settled. As the Fermi level rises through the gap, the defect's charge goes from +1 to 0, then −1, then −2, then −3. (+1/0) lies 0.40 eV above the valence-band top and 2.35 eV below the conduction-band bottom. (0/−1) lies 1.57 eV above the valence-band top and 1.19 eV below the conduction-band bottom. (−1/−2) lies 2.37 eV above the valence-band top and 0.39 eV below the conduction-band bottom. (−2/−3) lies 2.74 eV above the valence-band top and 0.02 eV below the conduction-band bottom.", "At a charge of +1, with one unpaired electron and 81% of the atoms' spin on one Cr, it has 4 S at 2.12 Å, where Sn had 4 S at 2.36 Å. At a charge of 0, with two unpaired electrons and 93% of the atoms' spin on one Cr, it has 4 S at 2.17 Å, where Sn had 4 S at 2.36 Å. At a charge of −1, with three unpaired electrons and 95% of the atoms' spin on one Cr, it has 4 S at 2.23 to 2.26 Å, where Sn had 4 S at 2.36 Å. At a charge of −2, with four unpaired electrons and 95% of the atoms' spin on one Cr, it has 4 S at 2.30 to 2.34 Å, where Sn had 4 S at 2.36 Å. At a charge of −3, with five unpaired electrons and 93% of the atoms' spin on one Cr, it has 4 S at 2.37 to 2.42 Å, where Sn had 4 S at 2.36 Å.", "Formation energy, not settled: 0.07 eV with the Fermi level in mid-gap (−0.33 eV at the valence-band top and −1.52 eV at the conduction-band bottom), under the conditions of growth that favour the defect most, with chemical potentials, counted from the elements at 0 K, of −1.77 eV for Cr and −0.88 eV for Sn, in equilibrium with solid BaS from the Materials Project, solid Ba₇Sn₃S₁₃ from the Materials Project, solid Ba₂SnTe₂S₂ (structure by analogy), solid BaTe₃ from the Materials Project and solid BaCr₂S₄ (structure by analogy). Where the energy is below zero, the defect would form until it had moved the Fermi level. These energies put the crystal 10 meV per atom above its competing phases of other formulas, which is within the functional's error, so it is taken as level with them, which narrows the chemical potentials' range or fixes them.", "At a charge of −1 the defect can capture a hole from the valence-band top, which frees 1.57 eV. Its luminescence isn't settled, since its levels aren't, so these numbers are only for information. The atoms then move, by 4.2 amu^½ Å in mass-weighted distance, and give 0.59 eV to phonons, so the emission peaks at 0.98 eV. Of that relaxation, 0.20 eV is the correction for the cell's size, mostly for the ions' polarisation beyond it. The motion and its forces are only those within the cell. By the forces that set off that motion, the phonons' mean energy is 31 meV, and so the Huang–Rhys factor is 19. That makes the band 0.32 eV wide at half its height in the cold, and 0.44 eV at 300 K. The two states' parabolas cross 0.40 eV up, which is the classical barrier to capture without light. Any error in HSE06's gap passes into these energies.", "At a charge of 0 and −4 at least one starting structure didn't settle, or rearranged the whole cell, and is left out. Where Cr has a partly filled d or f shell, its levels are less sure, since r²SCAN misplaces such a shell. That near the conduction-band bottom, and at so high a charge, (−2/−3) may not lie in the gap at all, given the error of the correction for the cell's size.", "These further numbers aren't settled. Another state at a charge of −4 isn't counted, since the whole cell rearranged. If it is counted, then by r²SCAN+rVV10's own states, at +2, +1, 0, −1, −2, −3 and −4, (−2/−4) lies 0.29 eV below the conduction-band bottom."]}, "run_times": {"this_property": ["Our DFT code, r²SCAN single point, 2 runs (18 atoms): 21 s (72 k-points) and 22 s (24 k-points) on 4 vCPUs (AMD EPYC).", "Our DFT code, r²SCAN single point with band energies (18 atoms, 24 k-points, bands at 49 k-points): 18 s on 16 vCPUs (AMD EPYC).", "Our DFT code, r²SCAN single point with band energies (18 atoms, 24 k-points, bands at 8 k-points): 21 s on 4 vCPUs (AMD EPYC).", "Our DFT code, HSE06 single point (18 atoms, 32 k-points): 1.9 min on 32 vCPUs (Intel Xeon).", "Our DFT code, r²SCAN single point with band energies (18 atoms, 45 k-points, bands at 4 k-points): 22 s on 4 vCPUs (Intel Xeon).", "Our DFT code, r²SCAN DFPT Γ-point phonons, permittivity and Born charges with their ground state (18 atoms, 36 k-points, further k-points of its own for the field's response): 56 s on 16 vCPUs (AMD EPYC).", "Our DFT code, r²SCAN DFPT Γ-point phonons with their ground state (18 atoms, 120 k-points): 73 s on 16 vCPUs (AMD EPYC).", "pydefect, finite-size charge corrections, 40 runs: 2 to 4 s each on 4 vCPUs, summing to 1.8 min.", "Its runs, timed or not, include those on the perfect crystal, and any on an element, but not those behind its hull of competing phases."]}}